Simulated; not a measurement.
{"material": "amorphous SiO₂/largely crystalline HfO₂ with an oxide layer of 75% Nb and 25% Li", "family": "dipole layers between amorphous silica and largely crystalline hafnia", "design": {"dopant": "Li", "codopant": "Nb", "share": 75}, "added_cations_1e14_per_cm2": {"Li": 1.81, "Nb": 5.44}, "method": "Learned potentials made this structure. NEP89 quenched the two films, and PET-MAD relaxed them, and then, with every mass set to 25 u, melted the middle of the stack at 5000 K, held it at 3200 K for 4.5 ps, cooled it to 1400 K in 9 ps and then to 100 K, and relaxed it. r²SCAN at 500 eV (PAW, Γ point, dipole correction) then relaxed it for up to 12 steps, towards 0.12 eV/Å. Atoms tagged 0 stayed where the potentials put them, and those tagged 2 moved as one body. The undoped stacks' and crystalline oxides' values were calculated beforehand in the DFT code, with the same PAW files. A threshold shift is the vacuum step of a blank, which is the same stack with a layer of HfO₂, less this stack's.", "check_against_measurements": "This method missed its check: for six elements, differences between mean shifts were 0.32 V off, where 0.25 was allowed and predicting no change gives 0.44. That supports a large change's direction, and not its size. The other quantities are unchecked. No measured shift was compared for Li. No measured shift was compared for Nb.", "limits": "There is no silicon channel, gate metal or fixed charge, and the layer was put at the interface by hand. The potentials have no explicit long-range electrostatics. PET-MAD's energies favour large dipoles more than r²SCAN's do, so it probably exaggerates differences between layers. The slab's free faces can set its gap. The melt's height is fixed by an assumed volume for each oxide, which the added thickness mostly repeats.", "note": "This is one small glass. Its step scatters from glass to glass by 0.6 to 1.2 V, depending on the layer, so only the mean of many is a prediction. A state's shares are as the DFT code divides it among the atoms, and another division would give other shares.", "zero_of_the_shifts": "The blank only adds HfO₂ to HfO₂, which should shift nothing, yet its vacuum step lies 0.26 ± 0.05 V from that of the stack with no layer, for an unknown cause. So the zero of these shifts is unsure by about that much, and those from the blank were mostly more negative than the measured ones.", "threshold_shift_of_all_cells_V": {"mean": -0.38, "standard_error": 0.066, "cells": 128, "mean_from_the_stack_with_no_layer": -0.116}, "r2SCAN": {"vacuum_step_hafnia_less_silica_eV": -0.951, "slab_gap_eV": 3.271, "highest_filled_state_shares": {"O": 0.94, "Si": 0.0, "Hf": 0.06, "Nb": 0.0, "Li": 0.0}, "lowest_empty_state_shares": {"O": 0.33, "Si": 0.0, "Hf": 0.05, "Nb": 0.61, "Li": 0.0}, "threshold_shift_V": 0.035, "largest_force_left_eV_per_angstrom": 0.1, "dopants": {"Li": {"effective_coordination_number": 3.38, "oxygen_bond_angstrom": 1.996, "share_of_its_oxygens_on_Si": 0.43, "share_of_its_oxygens_on_Hf": 0.43}, "Nb": {"effective_coordination_number": 4.51, "oxygen_bond_angstrom": 1.901, "share_of_its_oxygens_on_Si": 0.46, "share_of_its_oxygens_on_Hf": 0.35}}, "Si_O_Si_bridges": 40, "oxygens_on_one_Si": 16, "O_O_bonds": 0}, "structure_from_the_learned_potentials": {"cell_angstrom": [10.5, 10.5, 30.0], "elements": "O O O O O O O O O O Si O O Si O Si O Si Si Si O O Si O Si Si O O O O O O O O O Si Si Si Si O O O O Si Si Si Si O O O O O O Si O Si Si Si O Si Si O O O Si O O O O O O O O O Hf O O Hf O O O O Hf Hf O Hf Hf O O O O O O O Hf Hf Hf O O O Hf O O O O Hf O O O O O Hf Hf O O O O Hf O O O Hf Hf O O Hf Hf O O O Hf O Hf O O Hf Hf O Hf O Hf O O O O O O O Nb Nb O O O O Nb O Nb O O O O Li Nb O O Li O Nb", "tags": "111111010110011001101100110001111110100000001100101011010100010101000000212212122222111121121111122112211112221212222211212122112222211111212211111111111111111111111111", "positions_angstrom": [[1.724, 6.917, 15.472], [5.728, 3.829, 12.845], [8.144, 9.721, 10.531], [0.022, 9.975, 11.307], [10.371, 4.382, 10.839], [7.051, 3.828, 15.384], [4.453, 9.65, 7.132], [0.524, 8.989, 13.796], [8.537, 1.467, 6.684], [9.071, 6.559, 11.31], [2.064, 2.85, 14.701], [7.376, 3.233, 5.371], [0.946, 4.693, 7.373], [3.628, 0.4, 15.674], [5.75, 0.105, 10.938], [6.876, 3.673, 9.294], [5.668, 2.308, 6.896], [6.199, 9.569, 14.691], [1.075, 3.308, 10.793], [7.638, 4.477, 6.412], [7.667, 4.57, 10.399], [6.972, 2.115, 9.765], [7.037, 1.801, 6.156], [3.736, 7.984, 9.191], [0.294, 10.284, 17.621], [9.694, 10.012, 9.905], [4.227, 7.091, 6.785], [0.634, 2.072, 6.964], [2.06, 8.692, 7.266], [1.726, 6.26, 12.457], [2.795, 1.4, 14.679], [4.353, 6.178, 11.141], [7.582, 9.592, 15.529], [0.396, 2.107, 11.658], [9.792, 6.477, 13.951], [10.15, 5.696, 7.396], [8.742, 6.949, 12.823], [1.544, 3.213, 7.702], [5.978, 0.838, 9.543], [6.539, 0.26, 5.779], [0.088, 8.867, 9.098], [5.784, 6.479, 8.761], [7.687, 3.846, 7.91], [4.573, 2.698, 8.022], [6.743, 9.422, 11.418], [4.934, 7.155, 9.998], [0.469, 8.68, 7.516], [9.09, 5.178, 6.271], [6.043, 8.028, 10.902], [5.279, 3.87, 8.936], [6.416, 9.439, 13.053], [10.352, 9.984, 6.74], [2.452, 3.83, 11.42], [9.972, 9.696, 12.802], [9.738, 0.863, 8.871], [10.023, 2.15, 13.032], [5.798, 6.813, 7.154], [9.153, 5.279, 10.354], [4.536, 1.378, 8.978], [9.944, 0.983, 7.27], [3.575, 8.362, 7.602], [4.041, 6.465, 13.964], [6.461, 5.6, 6.325], [3.081, 9.333, 15.622], [6.073, 9.755, 6.995], [5.182, 0.279, 15.113], [9.519, 5.755, 8.89], [6.605, 8.215, 6.843], [3.15, 3.108, 7.361], [6.627, 10.364, 8.411], [1.504, 2.949, 9.29], [10.481, 7.232, 6.999], [4.685, 1.38, 22.812], [1.2, 7.318, 18.99], [1.183, 8.101, 24.201], [1.18, 9.355, 22.618], [9.975, 2.7, 20.918], [6.432, 5.516, 23.101], [0.64, 4.668, 18.705], [1.185, 6.629, 22.814], [6.431, 4.141, 24.571], [8.179, 9.357, 22.619], [9.932, 5.518, 23.101], [4.685, 2.849, 24.203], [6.518, 5.535, 17.36], [1.124, 3.697, 20.524], [8.425, 8.836, 17.168], [0.039, 1.259, 17.037], [8.182, 6.632, 22.811], [1.815, 3.379, 16.265], [1.588, 10.04, 18.583], [1.186, 4.103, 22.621], [4.838, 7.735, 18.998], [6.64, 0.072, 20.944], [3.105, 6.63, 19.254], [1.084, 9.061, 20.502], [2.901, 1.06, 19.111], [2.934, 1.702, 24.629], [2.932, 4.142, 24.58], [9.874, 7.842, 20.694], [8.312, 3.629, 20.567], [9.928, 1.703, 24.629], [2.934, 6.953, 24.629], [6.423, 5.276, 20.983], [6.352, 2.714, 20.558], [6.434, 6.448, 19.329], [5.948, 2.755, 17.726], [6.432, 9.393, 24.577], [8.183, 1.384, 22.803], [4.683, 6.631, 22.81], [2.714, 0.039, 20.906], [9.93, 0.267, 23.102], [4.718, 3.914, 20.608], [6.431, 6.95, 24.628], [9.932, 6.952, 24.627], [4.689, 9.356, 22.616], [4.68, 4.104, 22.62], [2.932, 0.267, 23.101], [3.014, 8.077, 20.654], [9.973, 10.35, 21.02], [1.182, 1.379, 22.818], [4.863, 9.152, 20.515], [4.684, 8.101, 24.201], [9.984, 5.228, 20.932], [2.933, 9.394, 24.57], [8.183, 2.851, 24.197], [6.556, 1.251, 19.085], [3.173, 2.712, 20.335], [8.183, 4.109, 22.615], [6.437, 1.7, 24.626], [8.182, 8.101, 24.202], [9.931, 4.144, 24.573], [6.435, 0.264, 23.101], [2.806, 5.271, 20.862], [9.429, 7.128, 16.598], [9.901, 6.393, 19.263], [8.291, 9.227, 20.417], [6.568, 8.014, 20.752], [1.183, 2.852, 24.206], [4.753, 0.258, 19.247], [2.934, 5.514, 23.106], [9.928, 9.394, 24.574], [8.216, 4.996, 19.032], [8.224, 2.476, 18.757], [0.528, 2.671, 14.184], [4.647, 5.152, 19.07], [3.654, 6.512, 17.056], [5.481, 8.19, 15.205], [7.237, 4.22, 13.579], [0.153, 7.665, 15.176], [8.143, 7.552, 18.815], [8.74, 8.577, 12.818], [9.47, 0.646, 13.342], [3.407, 1.024, 17.139], [3.699, 7.485, 15.501], [1.204, 2.274, 18.987], [3.116, 5.28, 12.5], [9.67, 9.647, 18.609], [9.324, 3.846, 16.73], [8.713, 3.136, 12.982], [2.893, 4.018, 14.023], [5.581, 7.073, 12.893], [7.422, 3.897, 17.342], [10.421, 9.372, 16.323], [7.29, 9.979, 18.513], [4.697, 4.866, 17.171], [7.339, 6.194, 13.23], [0.389, 3.12, 17.418]]}, "structure_after_r2SCAN": {"cell_angstrom": [10.5, 10.5, 30.0], "elements": "O O O O O O O O O O Si O O Si O Si O Si Si Si O O Si O Si Si O O O O O O O O O Si Si Si Si O O O O Si Si Si Si O O O O O O Si O Si Si Si O Si Si O O O Si O O O O O O O O O Hf O O Hf O O O O Hf Hf O Hf Hf O O O O O O O Hf Hf Hf O O O Hf O O O O Hf O O O O O Hf Hf O O O O Hf O O O Hf Hf O O Hf Hf O O O Hf O Hf O O Hf Hf O Hf O Hf O O O O O O O Nb Nb O O O O Nb O Nb O O O O Li Nb O O Li O Nb", "tags": "111111010110011001101100110001111110100000001100101011010100010101000000212212122222111121121111122112211112221212222211212122112222211111212211111111111111111111111111", "positions_angstrom": [[2.217, 6.997, 15.422], [6.113, 3.796, 12.924], [8.242, 9.699, 10.52], [0.146, 10.089, 11.251], [10.341, 4.317, 10.828], [7.438, 3.915, 15.429], [4.453, 9.65, 7.132], [0.972, 9.024, 13.641], [8.537, 1.467, 6.684], [9.209, 6.563, 11.317], [2.494, 2.887, 14.653], [7.376, 3.233, 5.371], [0.946, 4.693, 7.373], [4.177, 0.513, 15.549], [5.81, 0.111, 10.948], [6.876, 3.673, 9.294], [5.668, 2.308, 6.896], [6.684, 9.597, 14.626], [1.166, 3.398, 10.788], [7.638, 4.477, 6.412], [7.675, 4.59, 10.392], [6.976, 2.115, 9.754], [7.037, 1.801, 6.156], [3.736, 7.984, 9.191], [0.989, 10.393, 17.478], [9.757, 10.037, 9.902], [4.227, 7.091, 6.785], [0.634, 2.072, 6.964], [2.06, 8.692, 7.266], [1.918, 6.501, 12.579], [3.298, 1.481, 14.564], [4.494, 6.204, 11.123], [8.094, 9.64, 15.412], [0.721, 2.166, 11.738], [10.13, 6.486, 13.948], [10.15, 5.696, 7.396], [9.048, 6.979, 12.86], [1.544, 3.213, 7.702], [5.978, 0.838, 9.543], [6.539, 0.26, 5.779], [0.088, 8.867, 9.098], [5.784, 6.479, 8.761], [7.687, 3.846, 7.91], [4.573, 2.698, 8.022], [6.845, 9.442, 11.356], [4.979, 7.205, 9.974], [0.469, 8.68, 7.516], [9.09, 5.178, 6.271], [6.112, 8.07, 10.836], [5.279, 3.87, 8.936], [6.764, 9.408, 12.985], [10.352, 9.984, 6.74], [2.49, 4.134, 11.296], [10.307, 9.737, 12.79], [9.738, 0.863, 8.871], [10.386, 2.163, 13.13], [5.798, 6.813, 7.154], [9.172, 5.279, 10.355], [4.536, 1.378, 8.978], [9.944, 0.983, 7.27], [3.575, 8.362, 7.602], [4.401, 6.582, 13.871], [6.461, 5.6, 6.325], [3.597, 9.459, 15.55], [6.073, 9.755, 6.995], [5.716, 0.359, 14.98], [9.519, 5.755, 8.89], [6.605, 8.215, 6.843], [3.15, 3.108, 7.361], [6.627, 10.364, 8.411], [1.504, 2.949, 9.29], [10.481, 7.232, 6.999], [5.417, 1.631, 22.672], [1.898, 7.522, 18.878], [1.915, 8.352, 24.062], [1.912, 9.606, 22.478], [10.713, 2.942, 20.817], [7.163, 5.768, 22.961], [1.235, 4.843, 18.559], [1.917, 6.881, 22.674], [7.163, 4.393, 24.432], [8.911, 9.608, 22.479], [10.664, 5.77, 22.962], [5.416, 3.101, 24.063], [7.205, 5.83, 17.248], [1.85, 3.936, 20.381], [9.07, 9.048, 17.064], [0.632, 1.382, 16.98], [8.914, 6.884, 22.671], [2.358, 3.457, 16.204], [2.312, 10.232, 18.421], [1.918, 4.355, 22.482], [5.513, 8.02, 18.852], [7.361, 0.324, 20.816], [3.803, 6.87, 19.164], [1.77, 9.28, 20.361], [3.6, 1.301, 18.954], [3.666, 1.953, 24.489], [3.664, 4.394, 24.44], [10.566, 8.057, 20.58], [9.069, 3.891, 20.46], [10.66, 1.955, 24.489], [3.666, 7.205, 24.489], [7.15, 5.53, 20.858], [7.135, 2.951, 20.548], [7.105, 6.73, 19.228], [6.554, 3.128, 17.888], [7.164, 9.645, 24.437], [8.915, 1.636, 22.663], [5.414, 6.883, 22.67], [3.465, 0.275, 20.744], [10.662, 0.518, 22.962], [5.486, 4.133, 20.466], [7.163, 7.202, 24.488], [10.664, 7.204, 24.488], [5.42, 9.608, 22.477], [5.412, 4.356, 22.48], [3.664, 0.519, 22.962], [3.706, 8.314, 20.553], [10.696, 10.588, 20.873], [1.913, 1.631, 22.678], [5.523, 9.423, 20.372], [5.416, 8.352, 24.061], [10.704, 5.467, 20.789], [3.665, 9.646, 24.43], [8.914, 3.102, 24.058], [7.28, 1.512, 19.051], [3.922, 2.97, 20.134], [8.914, 4.36, 22.476], [7.169, 1.952, 24.486], [8.914, 8.353, 24.063], [10.663, 4.396, 24.433], [7.167, 0.516, 22.961], [3.513, 5.499, 20.737], [10.044, 7.281, 16.569], [10.583, 6.641, 19.107], [9.007, 9.458, 20.295], [7.238, 8.286, 20.629], [1.914, 3.104, 24.066], [5.483, 0.526, 19.095], [3.665, 5.766, 22.966], [10.659, 9.646, 24.434], [8.893, 5.26, 18.918], [8.963, 2.735, 18.639], [0.933, 2.661, 14.253], [5.367, 5.447, 18.992], [4.215, 6.635, 16.992], [5.967, 8.248, 15.19], [7.609, 4.252, 13.622], [0.652, 7.711, 15.042], [8.803, 7.816, 18.716], [9.118, 8.597, 12.87], [9.858, 0.657, 13.439], [4.069, 1.21, 16.986], [4.182, 7.6, 15.434], [1.882, 2.475, 18.884], [3.254, 5.446, 12.488], [10.431, 9.723, 18.509], [9.902, 4.039, 16.567], [9.079, 3.138, 13.09], [3.208, 4.077, 13.878], [5.896, 6.971, 12.712], [8.063, 4.173, 17.289], [11.039, 9.514, 16.166], [8.079, 10.297, 18.388], [5.39, 5.068, 17.131], [7.641, 6.236, 13.288], [0.914, 3.25, 17.351]]}, "run_times": ["melt and quench of 2 cells with the learned potential PET-MAD, 64 runs (168 atoms): 2,368 to 6,025 s each on 4 vCPUs (AMD EPYC, Intel Xeon).", "r²SCAN relaxation, 128 runs (168 atoms): 86 to 1,017 s each on 16 vCPUs (AMD EPYC, Intel Xeon).", "HSE06 single point, 4 runs (168 atoms): 381 to 480 s each on 16 vCPUs (AMD EPYC)."]}